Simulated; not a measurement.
{"formula": "BaTiO3", "space_group": "Amm2", "property": "point defect", "of": {"defect": "Mn on Ti's site"}, "method": {"name": "HSE06 supercell at one k-point, with the atoms relaxed from where r²SCAN left them after a search in PBEsol, and corrected for its size", "program": "VASP 6.6.1, with our DFT code for the band gap and the permittivities, and pydefect 0.10.1 for the correction", "known_error": "Twelve levels of V to Ni in five semiconductors, none an oxide or halide, lay 0.2 eV too near the valence band on average and up to 0.75; those tests had no relaxation in the hybrid."}, "notes": ["Charges from +3 to −3 were calculated, in a supercell of 60 atoms whose images lie 9.8 Å apart. There, at one mean-value k-point, away from Γ, VASP relaxed 44 defect structures with PBEsol, and then, with r²SCAN, the best at each charge that the defect held. A relaxation stops, often at its first step in the second functional, once it is predicted to gain under 4 meV more in the first or 8 meV in the second, and that gain is counted. One that runs out of steps may have up to 50 meV left. The size correction (after Kumagai and Oba) uses a static permittivity taken as 22 to over 200 by axis. In our DFT code's perturbation theory with r²SCAN a polar vibration is imaginary, at 74i cm⁻¹, so the crystal has no static permittivity of its own, and that vibration is taken as real and very soft.", "The remaining notes are on the crystal's structure and ground state.", "The gap in r²SCAN is typically 20 to 30% too narrow, by our tests."], "caution": "Some of these results are doubtful; see the notes after them.", "values": {"stable_charges": null, "transition_levels": null}, "structure": {"cell": {"a": 3.963, "b": 5.716, "c": 5.749}, "sites": [["Ba", "2a", 0, 0, 0], ["Ti", "2b", 0.5, 0, 0.4844], ["O", "2a", 0, 0, 0.5181], ["O", "4e", 0.5, 0.243, 0.2713]], "relaxed_in": "r²SCAN", "starting_structure": "a measured one from the Crystallography Open Database"}, "ground_state": {"method": "r²SCAN", "program": "our DFT code", "energy_above_hull_meV_per_atom": 0, "magnetic_order": "none"}, "notes_on_the_results": {"notes": ["By its imaginary polar vibration the perfect crystal would distort at 0 K, and these numbers are for the undistorted form.", "VASP then relaxed the perfect cell and seven of the defect's structures in HSE06, on the same lattice. The perfect cell's atoms moved by up to 0.03 Å, which gained 0.13 eV, and the defect's structures were given the same moves beforehand. The valence-band top is the perfect cell's highest level, moved by r²SCAN's step from its k-point to the true top. The gap of 3.93 eV is HSE06's by our DFT code on r²SCAN's structure, plus the 0.18 eV by which relaxing widened it at the cell's k-point.", "With r²SCAN, VASP also ran the states that are stable or nearly so in a larger supercell, of 130 atoms whose images lie 12.6 Å apart, but at a charge of +3, a carrier that was held in the first cell didn't stay localised there. So they all keep the first cell's energies, of which that state's is less sure than usual.", "Its levels in HSE06 aren't settled, since not every run finished soundly.", "Counting from the valence-band top, the study from r²SCAN's energies, in HSE06's gap of 3.75 eV on r²SCAN's structure, has (+3/+2) at 0.51 eV; (+2/+1) at 0.67 eV; (+1/0) at 0.76 eV; (0/−1) at 2.18 eV; (−1/−2) at 2.47 eV.", "These further numbers aren't settled. By HSE06's own states, at +1, 0, −1, −2 and −3, (+1/0) lies 0.31 eV above the valence-band top, (0/−1) lies 1.62 eV above the valence-band top and (−1/−2) lies 1.86 eV below the conduction-band bottom."]}, "run_times": {"this_property": ["Our DFT code, r²SCAN single point, 2 runs (5 atoms): 5 s (128 k-points) and 9 s (600 k-points) on 4 vCPUs (AMD EPYC).", "Our DFT code, HSE06 single point with band energies (5 atoms, 128 k-points, bands at 1 k-point): 14 s on 16 vCPUs (AMD EPYC).", "Our DFT code, r²SCAN single point with band energies (5 atoms, 250 k-points, bands at 4 k-points): 5 s on 4 vCPUs (AMD EPYC).", "Our DFT code, r²SCAN DFPT Γ-point phonons, permittivity and Born charges with their ground state (5 atoms, 128 k-points, further k-points of its own for the field's response): 18 s on 4 vCPUs (AMD EPYC).", "pydefect, finite-size charge corrections, 55 runs: 2 to 6 s each on 4 vCPUs, summing to 2.5 min.", "Its runs, timed or not, include those on the perfect crystal, and the semilocal search for the defect's structures."]}}